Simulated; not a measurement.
{"formula": "InHf4N3", "space_group": "P6_3/mmc", "property": "relaxed structure and formation energy", "method": {"name": "r²SCAN", "program": "dft", "known_error": "On compounds other than oxides and halides in our tests, it missed measured formation enthalpies by 0.06 eV per atom and volumes by 1.6% on average. Its competing phases and elements may have used any of our builds. Put on one zero, their energies agreed within 0.13 meV per atom in nine of ten, but about one magnetic run in fifty ended in another state."}, "notes": ["A learned potential took the relaxation's first steps, and DFT finished it. No distortion of lower symmetry was looked for, except any that an order of spins or orbitals brings, so the crystal may be unstable against one.", "The values with spin–orbit coupling rest on a further run, with no atom moved. All the others leave it out.", "The hull is built from a list of measured and predicted phases of these elements, in the same method. Most of those were relaxed by a learned potential and then loosely by DFT, which in a few left the potential's cell as it was.", "In our tests the cohesive energies of 22 transition metals missed by 0.4 eV per atom on average, and a compound carries its elements' errors in proportion.", "The states at the Fermi level are averaged over about 0.1 eV.", "A label such as Hf1 counts that element's sites, in the structure's order.", "The formation energy is relative to tetragonal In, hcp Hf and N₂ molecules.", "Our list of phases has no other structure of this formula, so none was compared."], "structure": {"cell": {"a": 3.207, "c": 25.392}, "sites": [["In", "2c", "1/3", "2/3", 0.25], ["Hf", "4e", 0, 0, 0.153], ["Hf", "4f", "1/3", "2/3", 0.0534], ["N", "2a", 0, 0, 0], ["N", "4f", "1/3", "2/3", 0.6019]], "relaxed_in": "r²SCAN", "before_relaxation": {"source": "a calculated one, made by putting other elements into a structure from the Materials Project or the Crystallography Open Database and relaxing it with the learned potential PET-OMat", "space_group": "P6_3/mmc", "cell": {"a": 3.223, "c": 25.397}, "sites": [["In", "2c", "1/3", "2/3", 0.25], ["Hf", "4e", 0, 0, 0.1524], ["Hf", "4f", "1/3", "2/3", 0.0529], ["N", "2a", 0, 0, 0], ["N", "4f", "1/3", "2/3", 0.6019]]}}, "values": {"formation_energy_eV_per_atom": -1.521, "energy_above_hull_meV_per_atom": 6, "cohesive_energy_eV_per_atom": 6.8, "band_gap_eV": 0.0, "states_at_fermi_level_per_eV_per_atom": 0.22, "unenhanced_sommerfeld_coefficient_mJ_per_K2_per_mol_of_atoms": 0.52, "density_g_per_cm3": 12.79, "volume_Å3_per_atom": 14.13, "magnetic_order": "none", "formation_energy_with_spin_orbit_eV_per_atom": -1.519, "band_gap_with_spin_orbit_eV": 0.0, "states_at_fermi_level_with_spin_orbit_per_eV_per_atom": 0.21, "dimensions_of_bonding": 3, "is_polar": false, "nearest_neighbours_Å": {"Hf–N": 2.22, "In–Hf": 3.08}, "neighbours": {"In": "6 Hf at 3.08 Å and 6 In at 3.21 Å [anticuboctahedron]", "Hf1": "3 N at 2.26 Å, 3 In at 3.08 Å and 9 Hf (3 at 3.13 and 6 at 3.21 Å)", "Hf2": "6 N (3 at 2.22 and 3 at 2.29 Å) and 12 Hf (3 at 3.13, 6 at 3.21 and 3 at 3.28 Å) [HfN₆ octahedron]", "N1": "6 Hf at 2.29 Å", "N2": "6 Hf (3 at 2.22 and 3 at 2.26 Å)"}, "lowest_mixture_of_other_formulas": [{"formula": "HfN", "space_group": "P6_3/mmc", "share_of_atoms": 0.5, "formation_energy_eV_per_atom": -1.918, "structure_is_from": "OQMD"}, {"formula": "Hf2InN", "space_group": "P6_3/mmc", "share_of_atoms": 0.5, "formation_energy_eV_per_atom": -1.136, "structure_is_by_analogy": true}], "energy_above_that_mixture_meV_per_atom": 6}, "notes_on_the_results": {"notes": ["Through its 3 N, Hf1 shares edges with 3 Hf, and corners with 9 Hf (Hf–N–Hf 90 to 179°). Through its 6 N, Hf2 shares edges with 12 Hf, and corners with 6 Hf (Hf–N–Hf 179 to 180°). That count leaves out In.", "The HfN in the mixture lies 39 meV per atom below a measured form, which is in space group Fm-3m (COD 1539063).", "The relaxed crystal is itself among the listed phases, one from OQMD.", "No lower state came from starting with parallel spins.", "It has no gap, as the valence and conduction bands overlap, by at least 0.53 eV.", "With spin–orbit coupling it has no gap, as the valence and conduction bands overlap by at least 0.39 eV. Without it there is none, as they overlap by at least 0.53 eV. The two overlaps come from different k-points, so a change in them needn't all be the coupling's."]}, "run_times": {"relaxation_and_ground_state": ["r²SCAN single point, 5 runs (16 atoms): from 13 s (49 k-points, spin-polarised) to 48 s (242 k-points, spin-polarised, light settings) on 4 vCPUs, summing to 2.1 min.", "r²SCAN relaxation, 2 runs (16 atoms): 43 s (450 k-points, 3 steps) and 61 s (288 k-points, 6 steps) on 4 vCPUs (Intel Xeon).", "r²SCAN single point with band energies, 3 runs (16 atoms, 288 k-points): from 7 s (bands at 40 k-points) to 30 s (bands at 314 k-points) on 16 vCPUs, summing to 57 s.", "r²SCAN single point with band energies (16 atoms, 288 k-points, bands at 32 k-points): 28 s on 4 vCPUs (AMD EPYC).", "r²SCAN single point with density of states (16 atoms, 162 k-points, 1,296-point k-mesh for the density of states): 19 s on 4 vCPUs (AMD EPYC 9R45).", "r²SCAN+SOC single point with density of states (16 atoms, 162 k-points, 1,296-point k-mesh for the density of states): 46 s on 16 vCPUs (AMD EPYC).", "r²SCAN+SOC single point with band energies (16 atoms, 162 k-points, bands at 12 k-points): 58 s on 16 vCPUs (Intel Xeon).", "Together these used 62 vCPU-minutes."]}}